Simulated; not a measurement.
{"formula": "CaMg2Sn3", "space_group": "Cmmm", "property": "electric field gradients and quadrupole couplings", "method": {"name": "r²SCAN", "program": "dft", "known_error": "In our tests on 74 crystals, 83 quadrupole couplings of various elements lay typically 10% from the measured ones, and within 25% four times in five, though small ones can be far off."}, "notes": ["The gradients are for atoms at rest. Vzz is the tensor's principal value of largest size. A coupling is the size of eQVzz/h, for the isotope's tabulated quadrupole moment Q (Stone, IAEA, INDC(NDS)-0833, 2021). A site's number counts its element's sites in the structure's order.", "Spin–orbit coupling is left out, which can move the gradients at and beside Sn. In our tests it moved some heavy elements' by next to nothing, and Bi's in Bi₂Se₃ by over half."], "caution": "Some of these results are doubtful; see the notes after them.", "structure": {"cell": {"a": 4.764, "b": 14.11, "c": 4.407}, "sites": [["Ca", "2a", 0, 0, 0], ["Mg", "4i", 0, 0.3273, 0], ["Sn", "2c", 0.5, 0, 0.5], ["Sn", "4j", 0, 0.1702, 0.5]], "relaxed_in": "r²SCAN", "starting_structure": "a calculated one from the Alexandria database"}, "values": {"sites": {"Ca": {"Vzz_1e21_V_per_m2": 0.5, "asymmetry": 0.82, "isotope": "43Ca", "quadrupole_coupling_size_MHz": 0.495, "highest_NQR_line_MHz": 0.098}, "Mg": {"Vzz_1e21_V_per_m2": -0.16, "asymmetry": 0.64, "Vzz_axis": "along b", "isotope": "25Mg", "quadrupole_coupling_size_MHz": 0.794, "highest_NQR_line_MHz": 0.223}, "Sn1": {"Vzz_1e21_V_per_m2": -17.2, "asymmetry": 0.83}, "Sn2": {"Vzz_1e21_V_per_m2": -13.8, "asymmetry": 0.68}}}, "ground_state": {"method": "r²SCAN", "program": "dft", "energy_above_hull_meV_per_atom": 104, "magnetic_order": "none"}, "notes_on_the_results": {"notes": ["At Ca, Sn1 and Sn2, a coarser mesh of k-points may change the gradient by up to a quarter, or by 0.04 × 10²¹ V/m² where it is small.", "Where the asymmetry is near 1, Vzz's sign and axis say little."]}, "run_times": {"this_property": ["r²SCAN single point with electric field gradients, 2 runs (6 atoms): 9 s (1,350 k-points) and 13 s (2,496 k-points) on 16 vCPUs (AMD EPYC)."]}}